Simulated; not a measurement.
{"formula": "Cs2NaCeF6", "space_group": "Fm-3m", "property": "relaxed structure and formation energy", "method": {"name": "r²SCAN+U (U = 1 eV on Ce)", "program": "dft", "known_error": "On oxides and halides of Ce and uranium in our tests, it missed measured formation enthalpies by 0.04 eV per atom on average."}, "notes": ["A learned potential took the relaxation's first steps, and DFT finished it. No distortion of lower symmetry was looked for, except any that an order of spins or orbitals brings, so the crystal may be unstable against one.", "The hull is built from a list of measured and predicted phases of these elements, in the same method. Most of those were relaxed by a learned potential and then loosely by DFT, which in a few left the potential's cell as it was.", "The energies of the metals with a U, and of O₂, F₂ and Cl₂, each have a shift that is fitted to measured formation enthalpies.", "In our tests on fluorides of Cr and Co, the method favoured the metal's higher valence by about 0.2 eV per metal atom, which bears on the energy above the hull.", "The formation energy is relative to bcc Cs, bcc Na, Ce's fitted energy and F₂'s fitted energy.", "Our list of phases has no other structure of this formula, so none was compared.", "The relaxed crystal is itself among the listed phases, one from the Materials Project.", "The electrons with a U may settle in several states, and this is the lowest that a search found in this cell. The moment on Ce is the spin alone, without the orbital moment, which opposes the spin and is usually larger.", "In our tests on UO₂, CeO₂ and CeF₃, the gap in r²SCAN+U was about 1 to 3 eV too narrow (against the measured gaps in Chen and Kaltsoyannis, J. Phys. Chem. C 126, 11426, 2022; Lukens et al., Chemical Science, 2023; and Itoh et al., Journal of Luminescence, 2009).", "r²SCAN+U can choose the wrong magnetic order, or give one to a crystal that really has none."], "caution": "Some of these results are doubtful; see the notes after them.", "structure": {"cell": {"a": 9.205}, "sites": [["Cs", "8c", 0.25, 0.25, 0.25], ["Na", "4a", 0, 0, 0], ["Ce", "4b", 0.5, 0.5, 0.5], ["F", "24e", 0.2507, 0, 0]], "relaxed_in": "r²SCAN+U (U = 1 eV on Ce)", "before_relaxation": {"source": "a calculated one from the Materials Project", "space_group": "Fm-3m", "cell": {"a": 9.382}, "sites": [["Cs", "8c", 0.25, 0.25, 0.25], ["Na", "4a", 0, 0, 0], ["Ce", "4b", 0.5, 0.5, 0.5], ["F", "24e", 0.2543, 0, 0]]}}, "values": {"formation_energy_eV_per_atom": -3.56, "energy_above_hull_meV_per_atom": 3, "band_gap_eV": 2.38, "gap_is_direct": true, "least_direct_gap_eV": 2.38, "density_g_per_cm3": 4.62, "volume_Å3_per_atom": 19.5, "magnetic_order": "ferromagnetic", "kind_of_order_is_decided_in_this_method": false, "net_moment_μB_per_formula_unit": 1.0, "dimensions_of_bonding": 3, "is_polar": false, "nearest_neighbours_Å": {"Ce–F": 2.29, "Na–F": 2.31, "Cs–F": 3.25}, "neighbours": {"Cs": "12 F at 3.25 Å [CsF₁₂ cuboctahedron]", "Na": "6 F at 2.31 Å [NaF₆ octahedron]", "Ce": "6 F at 2.29 Å [CeF₆ octahedron]", "F": "1 Ce at 2.29 Å, 1 Na at 2.31 Å and 4 Cs at 3.25 Å"}, "shortest_distances_of_other_pairs_Å": {"Cs–Na": 3.99, "Cs–Ce": 3.99}, "lowest_mixture_of_other_formulas": [{"formula": "Cs2CeF5", "space_group": "Pnma", "share_of_atoms": 0.8, "formation_energy_eV_per_atom": -3.714, "structure_is_from": "Alexandria"}, {"formula": "NaF", "space_group": "Fm-3m", "share_of_atoms": 0.2, "formation_energy_eV_per_atom": -2.962, "structure_is_from": "the Materials Project"}], "energy_above_that_mixture_meV_per_atom": 3}, "notes_on_the_results": {"notes": ["The lowest orders that were compared lie within 1 meV per magnetic atom of each other, so in this method the crystal would order only below about 10 K, if at all, unless other pairs of spins couple more strongly.", "Through its 6 F, Na shares corners with 6 Ce. Through its 6 F, Ce shares corners with 6 Na. That count leaves out Cs.", "The magnetic order is undecided, since the lowest states are too close to rank with confidence.", "Occupations of the f shells' natural orbitals, out of 1 for each spin, with U = 1 eV on Ce: Ce, majority 1.00, 0.03 × 3, 0.01 × 3 and minority 0.03 × 3, 0.01 × 3, 0.00.", "The band gap is direct, at L. Both edges of the gap belong to the majority spin. The valence bands are as high at W, to within 0.01 eV."]}, "run_times": {"relaxation_and_ground_state": ["r²SCAN+U single point, 10 runs: from 5 s (10 atoms, 4×4×4 k-mesh, light settings) to 73 s (20 atoms, 108 k-points, spin-polarised) on 4 vCPUs, summing to 3.7 min.", "r²SCAN+U search for the lowest filling of the orbitals, 2 runs (10 atoms, 16 k-points, spin-polarised, light settings): 4 to 5 s each on 4 vCPUs (AMD EPYC 9R45).", "r²SCAN+U relaxation (10 atoms, 4×4×4 k-mesh, spin-polarised, 4 steps): 73 s on 4 vCPUs (Intel Xeon Platinum 8124M).", "r²SCAN+U single point with band energies, 2 runs (10 atoms, 6×6×6 k-mesh, spin-polarised): 13 s (bands at 24 k-points) and 29 s (bands at 35 k-points) on 4 vCPUs.", "Together these used 23 vCPU-minutes."]}}